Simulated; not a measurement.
{"formula": "Li", "space_group": "Im-3m", "property": "relaxed structure and ground state", "method": {"name": "r²SCAN0", "program": "dft", "in_general": "The crystal is relaxed with density functional theory in a plane-wave PAW code, using r²SCAN0, a hybrid of r²SCAN with a quarter of exact exchange, with spin. DFT starts from a learned potential's guess (PET-MAD or PET-OMat) where that lies near the starting structure, and from the starting structure too where the guess goes far. A few collinear magnetic orders are tried wherever a moment survives, and the relaxation keeps the starting symmetry unless such an order lowers it. All this is at 0 K, for perfectly ordered crystals, without zero-point energy, spin–orbit coupling, a Hubbard U or long-range dispersion forces. Here r²SCAN relaxes each crystal first and searches its magnetic orders. r²SCAN0 then relaxes it again on a coarser k-mesh, and its energy is corrected to the usual mesh by the change that r²SCAN shows between the two. In HSE06, where we tested it, that leaves an error of about 2 meV per atom in an insulator, and up to 20 in a metal. Where both functionals give a crystal no moments and a gap of over 0.15 eV, and r²SCAN shows that the coarser mesh displaces its structure, that is corrected in the same way."}, "notes": ["r²SCAN0 began from r²SCAN's result, and ran on a coarser k-mesh. Its energy is corrected to the usual mesh by the change that r²SCAN shows between the two, which in a metal leaves it uncertain by 5 to 20 meV per atom."], "values": {"volume_Å3_per_atom": 21.21, "density_g_per_cm3": 0.54, "formation_energy_eV_per_atom": 0.0, "band_gap_eV": 0.0, "magnetic_order": "none"}, "structure": {"cell": {"a": 3.487}, "sites": [["Li", "2a", 0, 0, 0]], "relaxed_in": "r²SCAN0", "starting_structure": "a measured one from the Crystallography Open Database", "before_relaxation": {"space_group": "Im-3m", "cell": {"a": 3.509}, "sites": [["Li", "2a", 0, 0, 0]]}}, "measured": ["Measured at 293 K: a = 3.509 Å (Covington and Montgomery, The Journal of Chemical Physics, 1957; COD 9012448). The relaxed volume is 1.9% smaller."], "notes_on_the_results": {"notes": ["Relaxed Li: space group Im-3m, 1 atom in the primitive cell, 21.21 Å³ per atom, 0.54 g/cm³", "Neighbours: Li has 8 Li at 3.02 Å [cube].", "Formation energy: 0.000 eV per atom, from bcc Li (space group Im-3m).", "Magnetism: no moments.", "r²SCAN had relaxed the crystal to 21.02 Å³ per atom.", "Band gap (r²SCAN0): none, so it is a metal."]}, "run_times": {"this_calculation": ["r²SCAN single point, 3 runs (1 atom): from 1 s (13×13×13 k-mesh) to 3 s (22×22×22 k-mesh) on 4 vCPUs (Intel Xeon), summing to 6 s.", "r²SCAN relaxation, 3 runs (1 atom): from 5 s (22×22×22 k-mesh, 2 steps) to 9 s (16×16×16 k-mesh, spin-polarised, 5 steps) on 4 vCPUs (Intel Xeon), summing to 23 s.", "r²SCAN0 relaxation (1 atom, 13×13×13 k-mesh, 4 steps): 30 s on 16 vCPUs (Intel Xeon).", "Together these used 9.9 vCPU-minutes."]}}